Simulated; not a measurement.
{"formula": "LaNiRuB2", "space_group": "I-4m2", "property": "surface energy and work function", "of": {"face": "(1 0 1)", "terminations": ["half a plane of La, with Ni at 0.88 Å beneath it as cut", "half a plane of La, with Ru at 0.88 Å beneath it as cut"]}, "method": {"name": "r²SCAN on a slab", "program": "dft", "known_error": "In our r²SCAN tests, work functions were 0.2 eV too low on average and up to 0.7 (37 faces of 16 crystals), and five elements' mean surface energies within 21% of measurement; compounds' are untested."}, "notes": ["The slab has no spin, so any moment that Ni would take up at the face is left out.", "The surface stress is rough: in our test on one face of a metal, it went from 0.8 to 1.9 N/m with the mesh and the thickness.", "The cut leaves half of one plane on each side, and a face that ends in a whole plane can have very different values.", "The cut breaks 19.4 La–B (3.13 Å), 9.7 La–La (3.72 Å), 9.7 La–Ni (3.21 Å), 9.7 La–Ru (3.21 Å), 9.7 Ni–Ru (2.63 Å), 4.8 Ni–B (2.07 Å) and 4.8 Ru–B (2.07 Å) bonds per nm², for the two new faces together.", "The slab's two sides differ, so its energy and stress are their means, and any pair of numbers is in the order of the terminations.", "The slab is bare and stoichiometric. A learned potential (PET-OMat) chose its cut and starting positions, from which r²SCAN relaxed it, with its middle held. A reconstruction may have been missed, and no other thickness was tried."], "caution": "Some of these results are doubtful; see the notes after them.", "structure": {"cell": {"a": 3.715, "c": 10.476}, "sites": [["La", "2a", 0, 0, 0], ["Ni", "2c", 0, 0.5, 0.25], ["Ru", "2d", 0, 0.5, 0.75], ["B", "4e", 0, 0, 0.3369]], "relaxed_in": "r²SCAN", "starting_structure": "a calculated one, made by putting other elements into a structure from the Materials Project or the Crystallography Open Database and relaxing it with the learned potential PET-OMat", "slab": {"atoms": 40, "thickness_A": 14.0, "surface_cell": {"a": 5.86, "b": 7.43, "gamma": 71.5}}}, "values": {"mean_surface_energy_J_per_m2": 2.13, "work_function_eV": [2.41, 3.01], "mean_tensile_surface_stress_averaged_over_directions_N_per_m": 1.2, "outer_atoms_move_out_from_slab_middle_A": [{"La": -0.2}, {"La": -0.19}]}, "ground_state": {"method": "r²SCAN", "program": "dft", "energy_above_hull_meV_per_atom": 11, "magnetic_order": "none"}, "notes_on_the_results": {"notes": ["Those differ slightly, which adds to the error of any difference between the runs, and can by itself fail a check.", "Another cut of this face gives 2.05 J/m², as the mean of its two sides."]}, "run_times": {"this_property": ["The learned potential PET-OMat, first guess at the structure, which DFT may not use (5 atoms): 8 s on 4 vCPUs (AMD EPYC).", "The learned potential PET-OMat, screening and relaxations of candidate slabs, 3 runs (at most 112 atoms): from 36 s (1 face) to 3.1 min (12 faces) on 16 vCPUs, summing to 4.9 min.", "r²SCAN relaxation in a fixed cell, 5 runs (cell with vacuum): from 41 s (20 atoms, 100 k-points, 8 steps) to 5.0 min (40 atoms, 35 k-points, 10 steps) on 16 vCPUs (Intel Xeon), summing to 8.7 min.", "r²SCAN single point, 6 runs: from 26 s (15 atoms, 225 k-points, cell with vacuum) to 1.9 min (40 atoms, 80 k-points, cell with vacuum) on 16 vCPUs (Intel Xeon), summing to 6.6 min.", "r²SCAN single point, 3 runs (5 atoms): from 58 s (2,925 k-points) to 97 s (2,730 k-points) on 4 vCPUs (Intel Xeon), summing to 4.0 min.", "r²SCAN single point (30 atoms, 121 k-points, cell with vacuum): 2.5 min on 16 vCPUs (Intel Xeon).", "Together these used 6.3 vCPU-hours.", "These runs were for 5 cuts of its faces together."]}}